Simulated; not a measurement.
{"subject": "Segregation of Al in place of Si to the Σ5 (310)[001] symmetric tilt boundary of NiSi2 (fluorite)", "series": ["Guests in place of Si at the Σ5 (310)[001] symmetric tilt boundary of NiSi2 (fluorite), in which the guest changes", "Al in place of Si at the grain boundaries of NiSi2 (fluorite), in which the boundary changes"], "method": "Plane-wave PAW r²SCAN, at a cutoff of 480 eV, with no spin–orbit coupling, zero-point energy or entropy. The periodic cell has 168 sites and one guest for every 0.92 nm² of the boundary, 10.1 Å from its images. Its size is fixed, and its second boundary, whose atoms are held, is 12.3 Å away. The learned potential PET-MAD proposed forms at the boundary from 91 starts. r²SCAN relaxed 10 of those forms, mostly the likeliest to be lowest. The perfect crystal, in a cell of 96 sites, was searched likewise. Throughout, the perfect crystal included, the guest replaces one Si atom. It may prefer another sort of site, which isn't compared here. A guest beside a vacancy wasn't tried, and a large one may lie lower there. Relaxations ran to 0.015 eV/Å, looser than the program's default, on 4 k-points with a Gaussian smearing of 0.25 eV. Each energy is a single point on 28 k-points, at a smearing of 0.15 eV, with a search for lower electronic states, extrapolated to no smearing. In those the program solves a few k-points and interpolates to the rest, which isn't its default, and the search's trials take a coarser mesh. The other cells' meshes are about as dense. The other methods are such single points on r²SCAN's lowest structures, scaled to their own volume of NiSi2: PBEsol (360 eV, lengths × 1.0007) and RPBE (360 eV, lengths × 1.0174). Neighbours are an element's atoms up to 1.25 times as far as its nearest. A segregation energy is a form's energy less that of the guest's lowest form in the perfect crystal, so a negative one means that the boundary binds it. Whether the guest would dissolve or precipitate isn't tested.", "known_errors": "In our tests on 6 cases in conducting compounds, twice the area moved the lowest segregation energy by 0.03 eV on average (3% of the mean size, and at most 0.05 eV), and the change in the work of separation by 0.02 eV on average (2% of the mean size, and at most 0.03 eV). Harder searches on other potentials found a form over 0.05 eV lower, in the bulk or at the boundary, in 1 of 20 random cases, and on the faces in 1 of 20. The wider cells were of NiAl, RuAl and TiN, the searches were in those, ZrN and TaN, and neither had a silicide or an antisite. ", "lab_check": "Too few measurements could be compared to pass or fail our segregation energies in conducting compounds. Against the only one, a loosely measured free energy in NiAl, r²SCAN bound the guest too strongly, by 438% of the measured size.", "clean_boundary": {"method": "r²SCAN", "crystal": "fluorite", "sigma": 5, "disorientation_deg": 36.87, "energy_J_m2": 0.841, "excess_volume_A": 0.36, "roomiest_hole_radius_A": 2.58, "roomiest_hole_radius_in_the_bulk_A": 2.33, "repeat_in_coincidence_cells": 1, "found_by": "A search of 4,698 trials on interatomic potentials, ranked by the learned PET-MAD, varied the grains' slide, the boundary's number of atoms and its repeat, at the crystal's composition. r²SCAN relaxed the lowest candidates, and this is the lowest of those that ended soundly, or the simplest that ties with it."}, "in_the_perfect_crystal": [{"form": "in place of Si", "r²SCAN": {"site_without_the_guest": {"neighbours": "4 Ni at a mean 2.33 Å and 6 Si at a mean 2.69 Å", "Voronoi_volume_A3": 14.0}, "guest_to_neighbours_A": {"Ni": [2.39, 2.39, 2.39, 2.39], "Si": [2.68, 2.68, 2.68, 2.68, 2.68, 2.68]}, "guest_Voronoi_volume_A3": 14.3, "largest_move_of_the_host_A": 0.06, "guest_Bader_charge_e": 2.2}}], "at_the_boundary": [{"form": "in place of Si, 2.6 Å from the plane", "such_places_per_nm2": 2.18, "r²SCAN": {"site_without_the_guest": {"neighbours": "4 Ni at a mean 2.42 Å and 6 Si at a mean 2.81 Å", "Voronoi_volume_A3": 16.0}, "guest_to_neighbours_A": {"Ni": [2.45, 2.51, 2.51, 2.52], "Si": [2.64, 2.69, 2.71, 2.75, 2.85, 3.13]}, "guest_Voronoi_volume_A3": 16.5, "largest_move_of_the_host_A": 0.1, "guest_Bader_charge_e": 2.03, "segregation_energy_eV": 0.03}}, {"form": "in place of Si, 2.6 Å from the plane", "such_places_per_nm2": 2.18, "r²SCAN": {"site_without_the_guest": {"neighbours": "4 Ni at a mean 2.40 Å and 6 Si at a mean 2.82 Å", "Voronoi_volume_A3": 15.8}, "guest_to_neighbours_A": {"Ni": [2.42, 2.46, 2.51, 2.52], "Si": [2.64, 2.69, 2.71, 2.74, 2.87, 3.16]}, "guest_Voronoi_volume_A3": 16.3, "largest_move_of_the_host_A": 0.1, "guest_Bader_charge_e": 2.06, "segregation_energy_eV": 0.04}}, {"form": "in place of Si, 2.5 Å from the plane", "such_places_per_nm2": 2.18, "r²SCAN": {"site_without_the_guest": {"neighbours": "5 Ni at a mean 2.41 Å and 5 Si at a mean 2.73 Å", "Voronoi_volume_A3": 14.2}, "guest_to_neighbours_A": {"Ni": [2.37, 2.46, 2.48, 2.49, 2.54], "Si": [2.62, 2.67, 2.71, 2.74, 2.8]}, "guest_Voronoi_volume_A3": 14.6, "largest_move_of_the_host_A": 0.08, "guest_Bader_charge_e": 2.1, "segregation_energy_eV": 0.21}}, {"form": "in place of Si, 1.2 Å from the plane", "such_places_per_nm2": 2.18, "r²SCAN": {"site_without_the_guest": {"neighbours": "3 Ni at a mean 2.33 Å and 6 Si at a mean 2.72 Å", "Voronoi_volume_A3": 16.0}, "guest_to_neighbours_A": {"Ni": [2.36, 2.42, 2.49], "Si": [2.59, 2.61, 2.74, 2.76, 2.8, 2.88, 3.13]}, "guest_Voronoi_volume_A3": 16.7, "largest_move_of_the_host_A": 0.22, "guest_Bader_charge_e": 2.0, "segregation_energy_eV": 0.21}}, {"form": "in place of Si, 2.7 Å from the plane", "such_places_per_nm2": 2.18, "r²SCAN": {"site_without_the_guest": {"neighbours": "4 Ni at a mean 2.33 Å and 6 Si at a mean 2.69 Å", "Voronoi_volume_A3": 13.9}, "guest_to_neighbours_A": {"Ni": [2.37, 2.4, 2.4, 2.4], "Si": [2.63, 2.64, 2.67, 2.7, 2.72, 2.72]}, "guest_Voronoi_volume_A3": 14.3, "largest_move_of_the_host_A": 0.09, "guest_Bader_charge_e": 2.19, "segregation_energy_eV": 0.25}}, {"form": "in place of Si, 3.6 Å from the plane (the tightest site)", "such_places_per_nm2": 2.18, "r²SCAN": {"site_without_the_guest": {"neighbours": "4 Ni at a mean 2.30 Å and 6 Si at a mean 2.69 Å", "Voronoi_volume_A3": 13.7}, "guest_to_neighbours_A": {"Ni": [2.29, 2.36, 2.38, 2.41], "Si": [2.63, 2.65, 2.68, 2.69, 2.7, 2.71]}, "guest_Voronoi_volume_A3": 14.1, "largest_move_of_the_host_A": 0.08, "guest_Bader_charge_e": 2.22, "segregation_energy_eV": 0.28}}, {"form": "in place of Si, on the plane (the roomiest site)", "such_places_per_nm2": 2.18, "r²SCAN": {"site_without_the_guest": {"neighbours": "1 Ni at a mean 2.19 Å and 4 Si at a mean 2.41 Å", "Voronoi_volume_A3": 16.1}, "guest_to_neighbours_A": {"Ni": [2.22], "Si": [2.45, 2.48, 2.48, 2.56, 2.99, 2.99]}, "guest_Voronoi_volume_A3": 16.7, "largest_move_of_the_host_A": 0.16, "guest_Bader_charge_e": 2.0, "segregation_energy_eV": 0.93}}], "lowest_form": {"segregation_energy_eV": {"r²SCAN": 0.03, "PBEsol": 0.0, "RPBE": 0.0}, "agreement": "In r²SCAN, PBEsol and RPBE the value is within 0.05 eV of zero."}, "cohesion": {"method": "The cell is parted at the weakest cut that was found for the clean boundary (others may be as weak) by 13 Å of vacuum, with a dipole correction, and relaxed. The change in the work of separation is the guest's energy on the faces less that in its lowest form at the boundary (Rice and Wang's measure), so a positive one strengthens it and a negative one embrittles it. This is ideal brittle parting, with no plasticity, and it matters only as far as the guest gathers there. r²SCAN relaxed 4 of the potential's forms on the faces.", "lab_check": "Too few measurements could be compared to pass or fail our changes to cohesion in conducting compounds. r²SCAN had the right sign for 0 of 2 guests that mechanical tests find to strengthen NiAl's boundaries, or for 2 of 2 with the guest left where the cut finds it. No other compound was checked.", "doubts": ["Some of these results are doubtful; see the notes after them."], "with_the_guest_in_its_lowest_form_on_or_just_under_either_face": {"form": "in place of Si, 4.0 Å beneath the outermost plane of a face that ends in Si", "r²SCAN": {"site_without_the_guest": {"neighbours": "4 Ni at a mean 2.35 Å and 6 Si at a mean 2.79 Å", "Voronoi_volume_A3": 15.0}, "guest_to_neighbours_A": {"Ni": [2.37, 2.41, 2.47, 2.47], "Si": [2.67, 2.69, 2.7, 2.73, 2.77, 3.09]}, "guest_Voronoi_volume_A3": 15.6, "largest_move_of_the_host_A": 0.12, "guest_Bader_charge_e": 2.09, "change_in_work_function_eV": 0.02, "segregation_energy_eV": 0.3}, "change_in_work_of_separation_eV_per_guest": {"r²SCAN": 0.27, "PBEsol": 0.23, "RPBE": 0.19}, "at_this_coverage": {"r²SCAN": {"J_m2": 0.05, "percent_of_the_clean_work": 2.0}}, "agreement": "The methods agree on the sign. In r²SCAN, PBEsol and RPBE it raises the work of separation of the boundary. They span 0.08 eV, or 30% of the largest."}, "with_the_guest_left_where_that_cut_finds_it": "the same form", "notes_on_the_results": {"doubts": ["So its faces are metastable, and the value of a guest that disturbs them is unsure by up to about 0.9 eV."]}}, "structure": {"about": "The lowest form at the boundary, relaxed in r²SCAN, in Å, from the guest outwards. The boundary is normal to z.", "cell": [[5.386, 8.516, 0.0], [-5.386, 8.516, 0.0], [0.0, 0.0, 24.56]], "atoms": "Al 0.00 0.00 0.00; Ni 1.43 1.88 -0.63; Ni -1.35 0.80 1.96; Ni 1.41 -1.77 1.09; Ni -1.43 -1.24 -1.65; Si -2.64 0.00 0.05; Si 0.02 -2.64 -0.54; Si 0.05 2.47 1.11; Si 2.75 0.00 0.07; Si 0.03 -0.87 2.72; Si 1.31 1.05 -2.64; Si 0.03 -0.79 -3.45; Si -2.64 -2.69 -0.43; Si -0.02 3.50 -1.47; Si -2.69 2.49 1.15; Si 2.72 2.50 1.15; Si 2.78 -2.68 -0.43; Si -2.66 -0.88 2.75; Si 0.06 -3.42 2.02; Si 2.73 -0.89 2.75; Si -0.01 1.68 3.64; Ni 0.22 -3.06 -2.75; Si -2.48 -0.54 -3.56; Ni -1.31 4.19 0.45; Si -2.49 3.36 -1.40; Ni -4.01 1.83 -0.62; Ni 4.02 -1.18 -1.59; Ni -4.02 -1.73 1.08; Ni -1.30 -4.30 0.45; Ni 4.07 0.78 1.93; Si 2.92 -0.53 -3.53; Ni 1.36 3.37 2.86; Ni 1.37 -0.03 4.42; Ni -1.31 -2.56 3.69; Si 2.92 3.38 -1.42; Si -2.68 -3.44 2.05; Si -2.67 1.68 3.65; Si 2.73 1.67 3.63; Si 2.71 -3.46 2.06; Si 0.06 2.05 -4.40; Si 2.68 -3.04 -2.76; Si -2.70 -3.04 -2.78; Si -4.07 1.05 -2.66; Ni -1.38 3.63 -3.44; Si -0.02 -4.99 -1.47; Ni 1.60 -2.17 -4.54; Si 5.37 0.00 0.07; Ni -1.17 0.29 -5.30; Si -2.55 1.96 -4.39; Si 0.05 5.09 2.01; Si 2.84 1.96 -4.39; Si 0.05 -1.70 5.34; Si 0.02 5.86 -0.54; Ni -4.02 -0.03 4.43; Ni 1.35 -5.15 2.87; Ni -1.35 2.56 5.36; Ni 0.21 5.46 -2.75; Si 0.04 -6.02 1.12; Ni -1.37 -4.88 -3.46; Si 0.01 0.84 6.11; Si -2.67 -1.69 5.34; Si 0.03 4.24 4.54; Si 2.72 -1.69 5.34; Si 0.02 -4.27 4.54; Si 0.20 -1.36 -6.14; Ni -3.80 -2.18 -4.56; Si 0.15 -3.91 -5.05; Si -2.69 0.83 6.14; Si 2.69 0.83 6.14; Si -2.67 4.24 4.54; Ni 4.22 0.29 -5.29; Si -2.67 -4.27 4.53; Si -2.50 -1.38 -6.17; Si 0.13 4.59 -5.05; Ni 1.49 2.86 -6.07; Si 2.89 -1.37 -6.17; Si 0.18 1.15 -6.94; Si -2.52 -3.96 -5.26; Ni -1.30 5.94 3.70; Ni -1.32 -0.82 6.99; Si 2.87 -3.95 -5.25; Ni 1.41 -3.40 6.20; Si -2.54 1.17 -6.94; Si 2.85 1.16 -6.93; Ni -1.13 -3.09 -6.93; Si 0.00 -6.85 3.64; Si 0.03 3.42 7.03; Si 0.05 -6.45 -4.41; Ni 1.30 1.64 7.74; Ni 1.53 -0.51 -7.86; Si 0.02 7.63 2.75; Ni 4.06 -0.82 6.99; Ni -1.36 -5.96 5.35; Ni 1.41 5.12 6.20; Si 0.06 -2.50 7.88; Si -2.63 3.38 7.23; Ni 1.49 -5.65 -6.08; Si 2.76 3.38 7.23; Si 0.05 7.72 -3.46; Si 0.18 3.74 -7.74; Si 0.05 6.81 5.35; Si -2.55 -2.60 7.87; Si 0.03 -5.10 7.02; Si -0.03 0.00 8.74; Si 2.84 -2.60 7.87; Ni -3.86 -0.51 -7.86; Ni -1.14 5.42 -6.93; Ni -1.18 2.03 -8.59; Ni -4.09 1.64 7.74; Si 0.17 -2.21 -8.65; Si -2.52 3.74 -7.74; Si 2.87 3.74 -7.73; Si 0.18 -4.78 -7.74; Si -2.53 0.26 8.83; Si -2.48 -2.21 -8.64; Si 2.85 0.26 8.83; Si 2.90 -2.21 -8.64; Si 0.19 7.15 -6.14; Si 0.17 0.35 -9.53; Si 0.00 -7.68 6.12; Ni -1.11 -4.17 8.83; Si 0.20 2.50 9.51; Si -2.51 0.35 -9.53; Si 1.58 -1.58 9.62; Ni -1.11 4.35 8.83; Si 0.06 6.02 7.88; Si 2.88 0.35 -9.53; Si 0.18 -7.36 -6.94; Ni 2.69 2.52 9.53; Ni -2.70 2.52 9.53; Si 5.36 0.00 8.74; Ni 1.54 -3.91 -9.42; Si -3.81 -1.58 9.62; Ni -1.17 -1.32 -10.35; Ni 1.54 4.61 -9.42; Si 0.20 2.91 -10.23; Si 0.17 6.31 -8.65; Ni -1.11 0.65 10.69; Ni -1.18 -6.48 -8.58; Si -2.53 2.89 -10.27; Si 2.85 2.89 -10.27; Si 0.20 -6.02 9.51; Ni 4.22 -1.32 -10.35; Ni 1.53 1.19 -11.20; Ni 4.28 0.65 10.69; Si 0.20 -3.02 -11.14; Si 0.02 -3.90 10.87; Si 0.20 -5.61 -10.23; Si -2.45 -4.04 10.81; Si 0.02 4.61 10.87; Si -2.53 -3.03 -11.16; Ni -3.86 1.19 -11.20; Si 2.86 -3.03 -11.16; Si -2.45 4.48 10.81; Ni 1.52 -2.36 11.66; Si 0.15 2.14 11.85; Si -2.51 2.12 11.74; Si 0.15 -0.53 -12.22; Si 2.88 2.12 11.74; Si 0.20 5.49 -11.13; Si -2.47 -0.53 -12.21; Ni -1.16 3.79 -11.83; Ni -3.87 -2.36 11.66; Si 0.17 -8.16 -9.53; Si 2.91 -0.53 -12.21; Ni -1.16 -4.73 -11.83; Si 0.15 -6.38 11.85; Si 0.15 7.98 -12.22"}, "run_times": ["relaxations with the learned potential PET-MAD, which propose the guest's sites, 3 runs (96 to 168 atoms): 80 to 556 s each on 16 vCPUs (AMD EPYC, Intel Xeon).", "r²SCAN relaxation, 15 runs (96 to 168 atoms): 52 to 1,358 s each on 8 vCPUs (AMD EPYC, Intel Xeon).", "r²SCAN single point, with a search for lower electronic states, in the DFT code, 2 runs (96 atoms): 416 to 661 s each on 8 vCPUs (AMD EPYC).", "PBEsol stresses of the perfect crystal, for its lattice, in the DFT code (3 atoms): 6 s on 16 vCPUs (AMD EPYC).", "PBEsol single point, with a search for lower electronic states, in the DFT code, 2 runs (96 atoms): 155 to 628 s each on 8 vCPUs (AMD EPYC, Intel Xeon).", "RPBE stresses of the perfect crystal, for its lattice, in the DFT code (3 atoms): 6 s on 16 vCPUs (AMD EPYC).", "RPBE single point, with a search for lower electronic states, in the DFT code, 2 runs (96 atoms): 210 to 228 s each on 8 vCPUs (AMD EPYC, Intel Xeon).", "r²SCAN single point, with a search for lower electronic states, in the DFT code, 9 runs (168 atoms): 32 to 52 s each on one H100.", "PBEsol single point, with a search for lower electronic states, in the DFT code, 2 runs (168 atoms): 20 to 25 s each on one H100.", "PBEsol single point, with a search for lower electronic states, in the DFT code, 2 runs (168 atoms): 21 to 25 s each on one H200.", "RPBE single point, with a search for lower electronic states, in the DFT code, 2 runs (168 atoms): 24 to 25 s each on one H100.", "RPBE single point, with a search for lower electronic states, in the DFT code, 2 runs (168 atoms): 23 s each on one H200.", "r²SCAN relaxation (168 atoms): 20 s on one H200.", "r²SCAN relaxation, 7 runs (168 atoms): 12 to 21 s each on one H100.", "r²SCAN single point, with a search for lower electronic states, in the DFT code (168 atoms): 51 s on one H200."]}